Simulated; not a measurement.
{"formula": "ZrSnS3", "space_group": "Pnma", "property": "point defect", "of": {"defect": "Tm on Sn's site"}, "method": {"name": "HSE06 supercell at one k-point, with the atoms held where r²SCAN+rVV10 left them after a search in PBEsol, and corrected for its size, with the 4f electrons of Tm held in the core, as many as Tm³⁺ has", "program": "VASP 6.6.1, with our DFT code for the band gap and the permittivities, and pydefect 0.10.1 for the correction", "known_error": "This sort of defect wasn't checked systematically, but donors' levels deeper than 0.1 eV were 0.3 eV from measured ones on average, and anion vacancies' 0.5 eV; any level at which the 4f shell of Tm gains or loses an electron is missing, and so is any charge that needs one."}, "notes": ["Charges from +1 to −1 were calculated, in a supercell of 60 atoms whose images lie 10.0 Å apart. There, at one mean-value k-point, away from Γ, VASP relaxed ten defect structures with PBEsol, and then, with r²SCAN+rVV10, the best at each charge that the defect held. A relaxation stops, often at its first step in the second functional, once it is predicted to gain under 4 meV more in the first or 8 meV in the second, and that gain is counted. One that runs out of steps may have up to 50 meV left. The size correction (after Kumagai and Oba) uses a static permittivity of 16 to 31 by axis.", "Only the nearest neighbours are listed, so longer bonds may be left out.", "A shallow level's depth isn't the hybrid's own, since the model takes its mass and permittivity from the study in r²SCAN.", "The remaining notes are on the crystal's structure and ground state.", "The gap in r²SCAN+rVV10 is typically 20 to 30% too narrow, by our tests."], "caution": "Some of these results are doubtful; see the notes after them.", "structure": {"cell": {"a": 9.303, "b": 3.728, "c": 13.83}, "sites": [["Zr", "4c", 0.1622, 0.25, 0.0484], ["Sn", "4c", 0.0445, 0.25, 0.6715], ["S", "4c", 0.0113, 0.25, 0.8921], ["S", "4c", 0.1702, 0.25, 0.4928], ["S", "4c", 0.2719, 0.25, 0.2167]], "relaxed_in": "r²SCAN+rVV10", "starting_structure": "a measured one from the Crystallography Open Database"}, "values": {"host_band_gap_eV": 1.52, "stable_charges": [1, 0], "further_charges_may_be_stable": true, "transition_levels": [{"charges": "+1/0", "above_valence_band_eV": 1.5, "below_conduction_band_eV": 0.02, "kind": "shallow donor"}]}, "ground_state": {"method": "r²SCAN+rVV10", "program": "our DFT code", "energy_above_hull_meV_per_atom": 0, "magnetic_order": "none"}, "notes_on_the_results": {"notes": ["VASP then ran HSE06 on two of the defect's structures and on the perfect cell, with the atoms held. Those are the states that were stable in r²SCAN or might become so, and the hybrid hasn't tested any other charge. The valence-band top is the perfect cell's highest level, moved by r²SCAN's step from its k-point to the true top, and the gap of 1.5 eV is HSE06's by our DFT code. These values leave out spin–orbit coupling, which hardly changes the ground state's gap.", "As the Fermi level rises through the gap, the defect's charge goes from +1 to 0. (+1/0) is shallow: no deeper state of its electron was found, and a hydrogen-like model with a calculated band mass of 0.83 free-electron masses binds it by roughly 0.023 eV. No negative state was found to be stable in the gap (but no starting structure put a second electron into the first one's distortion).", "Counting from the valence-band top, the study from r²SCAN+rVV10's energies, in the same gap, has (+1/0) at 1.43 eV. That study's energy at a charge of 0 isn't plain r²SCAN's, whose self-interaction tends to spread a carrier. The trapped electron's energy is taken from its orbital, as calculated in the same structure without that carrier. Not all of that study's levels are settled.", "At a charge of +1, it has 7 S at 2.65 to 3.22 Å, where Sn had 4 S at 2.60 to 3.07 Å, and lies 0.6 Å off the site.", "The 4f electrons of Tm are held in the core, so any band edge, level or trapping that they would bring is left out. At a charge of −1 the extra electrons spread widely from each of the search's usual starting structures that settled in PBEsol, whose conduction band lies too low. So four distorted starting structures were relaxed again at a k-point where that band lies 0.23 eV higher. None gave a settled structure with those electrons localised in the gap. A DX centre isn't ruled out."]}, "run_times": {"this_property": ["Our DFT code, r²SCAN single point, 2 runs (20 atoms): 8 s (20 k-points) and 48 s (84 k-points) on 4 vCPUs.", "Our DFT code, r²SCAN single point with band energies (20 atoms, 20 k-points, bands at 93 k-points): 15 s on 16 vCPUs (AMD EPYC).", "Our DFT code, r²SCAN single point with band energies (20 atoms, 20 k-points, bands at 14 k-points): 28 s on 4 vCPUs (Intel Xeon).", "Our DFT code, HSE06 single point with band energies (20 atoms, 32 k-points, bands at 3 k-points): 2.9 min on 32 vCPUs (AMD EPYC).", "Our DFT code, r²SCAN single point with band energies (20 atoms, 48 k-points, bands at 4 k-points): 16 s on 4 vCPUs (AMD EPYC).", "Our DFT code, r²SCAN DFPT Γ-point phonons, permittivity and Born charges with their ground state (20 atoms, 60 k-points, further k-points of its own for the field's response): 2.4 min on 16 vCPUs (AMD EPYC).", "pydefect, finite-size charge corrections, 14 runs: 2 to 3 s each on 4 vCPUs (AMD EPYC), summing to 35 s.", "Its runs, timed or not, include those on the perfect crystal, and the semilocal search for the defect's structures."]}}